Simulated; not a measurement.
{"formula": "BaZnAsF", "space_group": "P4/nmm", "property": "phonon spectrum", "method": {"name": "harmonic phonons by finite displacements in r²SCAN", "program": "The DFT code for the forces and phonopy 4.13 for the interpolation, with our own scripts for the force constants and sums", "known_error": "In our tests of r²SCAN on insulators without moments, the highest optical frequency at Γ, without any longitudinal shift, was typically 1.3% from the measured one (91 crystals) and the entropy at 298 K 1.2% (62), with nine in ten within about 6 and 4%, but one soft polar mode was 30% too low."}, "notes": ["The force constants are from frozen waves at 7 distinct wavevectors, on a superlattice that is at least 11 Å across.", "The LO–TO splitting is from Born charges and ε∞ found by perturbation theory with r²SCAN.", "The optical frequencies at Γ are without the shift of the longitudinal modes.", "The sums over the modes are given whether or not the crystal survives to each temperature, and leave out anharmonicity and thermal expansion.", "An instability between the calculated wavevectors could be missed, as could a weak one to a uniform strain.", "The Debye temperature is that of a Debye spectrum with the same mean frequency, and can lie far from the usual one, which rests on the sound waves.", "The dispersion's lines are in the reciprocal axes of the conventional cell, and run from Γ up to the wave that doubles the primitive cell. A point with * is interpolated, which is least sure for the lowest branches, and can make a real mode imaginary. At ζ = 0 the longitudinal modes have their shift for that direction."], "structure": {"origin_choice": 2, "cell": {"a": 4.234, "c": 9.566}, "sites": [["Ba", "2c", 0.25, 0.25, 0.3366], ["Zn", "2a", 0.75, 0.25, 0], ["As", "2c", 0.25, 0.25, 0.8455], ["F", "2b", 0.75, 0.25, 0.5]], "relaxed_in": "r²SCAN", "starting_structure": "a calculated one from the Materials Project"}, "values": {"has_imaginary_modes": false, "highest_frequency_cm-1": 353, "optical_frequencies_at_gamma_cm-1": [68, 68, 71, 71, 82, 94, 94, 128, 136, 142, 142, 167, 167, 182, 204, 204, 206, 206, 261, 261, 277], "highest_longitudinal_frequency_at_gamma_cm-1": 353, "frequencies_at_zone_boundary_cm-1": {"Z": [39, 39, 41, 41, 59, 63, 86, 86, 89, 89, 128, 142, 142, 146, 167, 167, 180, 204, 204, 206, 229, 261, 261, 353], "X": [61, 61, 71, 71, 76, 76, 94, 94, 122, 122, 132, 132, 155, 155, 180, 180, 190, 190, 222, 222, 234, 234, 261, 261], "R": [70, 70, 71, 71, 76, 76, 82, 82, 119, 119, 138, 138, 155, 155, 180, 180, 189, 189, 222, 222, 234, 234, 262, 262], "M": [82, 82, 87, 87, 94, 94, 99, 99, 119, 119, 133, 133, 165, 165, 176, 176, 186, 186, 194, 194, 215, 215, 294, 294], "A": [82, 82, 88, 88, 93, 93, 99, 99, 118, 118, 134, 134, 166, 166, 175, 175, 186, 186, 195, 195, 215, 215, 293, 293]}, "dispersion_cm-1": {"(ζ, 0, 0)": {"ζ = 0": [0, 0, 0, 68, 69, 71, 71, 82, 94, 94, 128, 136, 142, 167, 167, 174, 182, 204, 206, 206, 246, 261, 261, 277], "ζ = 1/8*": [21, 24, 41, 70, 70, 74, 74, 90, 93, 102, 126, 133, 143, 167, 168, 174, 185, 203, 206, 207, 248, 257, 259, 272], "ζ = 1/4*": [40, 49, 68, 69, 72, 76, 78, 92, 112, 116, 121, 131, 146, 166, 169, 176, 189, 199, 210, 212, 243, 252, 253, 268], "ζ = 3/8*": [57, 62, 65, 74, 75, 75, 85, 100, 119, 120, 130, 130, 149, 162, 175, 178, 189, 195, 214, 222, 231, 245, 256, 265], "ζ = 1/2": [61, 61, 71, 71, 76, 76, 94, 94, 122, 122, 132, 132, 155, 155, 180, 180, 190, 190, 222, 222, 234, 234, 261, 261]}, "(ζ, ζ, 0)": {"ζ = 0": [0, 0, 0, 68, 69, 71, 71, 82, 94, 94, 128, 136, 142, 167, 167, 174, 182, 204, 206, 206, 246, 261, 261, 277], "ζ = 1/8*": [33, 35, 53, 69, 71, 73, 86, 92, 101, 102, 123, 132, 146, 168, 168, 175, 187, 201, 202, 208, 252, 253, 254, 273], "ζ = 1/4*": [60, 62, 69, 70, 83, 98, 99, 104, 112, 114, 116, 130, 155, 161, 172, 174, 190, 196, 199, 212, 229, 238, 271, 282], "ζ = 3/8*": [69, 77, 80, 86, 90, 96, 103, 104, 116, 118, 127, 135, 161, 162, 172, 176, 189, 193, 196, 200, 214, 226, 288, 290], "ζ = 1/2": [82, 82, 87, 87, 94, 94, 99, 99, 119, 119, 133, 133, 165, 165, 176, 176, 186, 186, 194, 194, 215, 215, 294, 294]}, "(0, 0, ζ)": {"ζ = 0": [0, 0, 0, 68, 68, 71, 71, 94, 94, 99, 128, 136, 142, 142, 167, 167, 182, 204, 204, 206, 229, 261, 261, 353], "ζ = 1/8*": [11, 11, 16, 63, 63, 76, 76, 93, 93, 95, 128, 138, 142, 142, 167, 167, 182, 204, 204, 206, 229, 261, 261, 353], "ζ = 1/4*": [21, 21, 31, 56, 56, 80, 80, 86, 92, 92, 128, 142, 142, 142, 167, 167, 181, 204, 204, 206, 229, 261, 261, 353], "ζ = 3/8*": [31, 31, 46, 49, 49, 75, 84, 84, 91, 91, 128, 142, 142, 145, 167, 167, 181, 204, 204, 206, 229, 261, 261, 353], "ζ = 1/2": [39, 39, 41, 41, 59, 63, 86, 86, 89, 89, 128, 142, 142, 146, 167, 167, 180, 204, 204, 206, 229, 261, 261, 353]}}, "density_of_states": {"bin_width_cm-1": 20, "percent_of_modes": [0, 1, 4, 12, 14, 11, 8, 5, 11, 9, 8, 5, 4, 4, 3, 0, 0, 0]}, "mean_frequency_cm-1": 149, "mean_frequency_by_element_cm-1": {"Ba": 99, "Zn": 123, "As": 145, "F": 230}, "debye_temperature_of_the_mean_frequency_K": 286, "widest_gap_cm-1": 0, "zero_point_energy_meV_per_atom": 27.8, "vibrational_free_energy_meV_per_atom": {"50 K": 27, "100 K": 22, "200 K": 1, "298 K": -32, "600 K": -176, "1000 K": -426}, "vibrational_entropy_J_per_K_mol_atoms": {"50 K": 4.5, "100 K": 13.4, "200 K": 27.3, "298 K": 36.6, "600 K": 53.5, "1000 K": 66.2}, "isochoric_heat_capacity_J_per_K_mol_atoms": {"50 K": 8.7, "100 K": 17.1, "200 K": 22.4, "298 K": 23.7, "600 K": 24.6, "1000 K": 24.8}, "isochoric_specific_heat_at_298_K_J_per_g_K": 0.32, "mean_on_site_force_constant_N_per_m": {"Ba": 93, "Zn": 66, "As": 103, "F": 61}, "rms_displacement_along_one_axis_at_298_K_Å": {"Ba": 0.095, "Zn": 0.11, "As": 0.094, "F": 0.11}, "rms_displacement_along_one_axis_at_0_K_Å": {"Ba": 0.038, "Zn": 0.049, "As": 0.043, "F": 0.065}, "rms_displacement_by_axis_at_298_K_Å": {"Ba": {"c": 0.101, "perpendicular to c": 0.092}, "Zn": {"c": 0.113, "perpendicular to c": 0.108}, "As": {"c": 0.097, "perpendicular to c": 0.092}, "F": {"c": 0.115, "perpendicular to c": 0.107}}}, "measured": ["Measured: Debye temperature 292 K (polycrystal, calorimetric, T^3 term of the low-temperature specific heat)."], "ground_state": {"method": "r²SCAN", "program": "dft", "energy_above_hull_meV_per_atom": 0, "magnetic_order": "none"}, "notes_on_the_results": {"notes": ["The zone's boundary is listed only where a wave doubles the cell. The softest mode there has 77% of its kinetic energy on Ba, 10% on As and 10% on F, and moves the atoms mostly perpendicular to c.", "The spectrum has no gap wider than 6 cm⁻¹.", "The remaining notes are on the crystal's structure and ground state.", "At its size, the gap in r²SCAN is typically 20 to 40% too narrow, by our tests, and can be under half the real one."]}, "run_times": {"this_property": ["r²SCAN single point (8 atoms, 512 k-points): 21 s on 4 vCPUs (AMD EPYC).", "r²SCAN single point, 30 runs: from 20 s (8 atoms, 512 k-points) to 2.5 min (32 atoms, 128 k-points) on 16 vCPUs (AMD EPYC), summing to 30 min.", "r²SCAN DFPT permittivity and Born charges with their ground state (8 atoms, 256 k-points, further k-points of its own for the field's response): 53 s on 16 vCPUs (AMD EPYC).", "phonopy, phonon spectrum and thermal properties from given force constants (8 atoms): 2 s on 4 vCPUs (AMD EPYC).", "phonopy, phonon density of states from given force constants (8 atoms): 2 s on 4 vCPUs (AMD EPYC).", "phonopy, phonon dispersion from given force constants (8 atoms): 2 s on 4 vCPUs (AMD EPYC).", "Together these used 8.4 vCPU-hours."]}}